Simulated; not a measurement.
{"material": "amorphous SiO₂/largely crystalline HfO₂ with an oxide layer of 75% Ba and 25% Gd", "family": "dipole layers between amorphous silica and largely crystalline hafnia", "design": {"dopant": "Gd", "codopant": "Ba", "share": 75}, "added_cations_1e14_per_cm2": {"Ba": 5.44, "Gd": 1.81}, "method": "Learned potentials made this structure. NEP89 quenched the two films, and PET-MAD relaxed them, and then, with every mass set to 25 u, melted the middle of the stack at 5000 K, held it at 3200 K for 4.5 ps, cooled it to 1400 K in 9 ps and then to 100 K, and relaxed it. r²SCAN in VASP at 420 eV (PAW, Γ point, dipole correction) then relaxed it for up to 12 steps, towards 0.12 eV/Å. Atoms tagged 0 stayed where the potentials put them, and those tagged 2 moved as one body. A threshold shift is the vacuum step of a blank, which is the same stack with a layer of HfO₂, less this stack's. The learned potential is poor for open 4f shells, so it melted Y in place of Gd, and only the DFT relaxation tells the two apart. There Gd is trivalent, with its 4f electrons held in the core, so their levels are left out of the gap. Our DFT code has no PAW file of Eu, Gd or Yb with 4f in the core, so VASP calculated these cells. The undoped ones are our DFT code's.", "check_against_measurements": "This method missed its check: for six elements, differences between mean shifts were 0.32 V off, where 0.25 was allowed and predicting no change gives 0.44. That supports a large change's direction, and not its size. The other quantities are unchecked. No measured shift was compared for Ba. Measured with Gd alone, in other stacks: about −0.35 V from a cap of unknown dose, though +0.11 V without the gate's silicon overlayer (Caraveo-Frescas et al., Applied Physics Letters, 2012).", "limits": "There is no silicon channel, gate metal or fixed charge, and the layer was put at the interface by hand. The potentials have no explicit long-range electrostatics. PET-MAD's energies favour large dipoles more than r²SCAN's do, so it probably exaggerates differences between layers. The slab's free faces can set its gap. The melt's height is fixed by an assumed volume for each oxide, which the added thickness mostly repeats.", "note": "This is one small glass. Its step scatters from glass to glass by 0.6 to 1.2 V, depending on the layer, so only the mean of many is a prediction. A state's shares are of its weight inside VASP's PAW spheres, and another division would give other shares.", "zero_of_the_shifts": "The blank only adds HfO₂ to HfO₂, which should shift nothing, yet its vacuum step lies 0.26 ± 0.05 V from that of the stack with no layer, for an unknown cause. So the zero of these shifts is unsure by about that much, and those from the blank were mostly more negative than the measured ones.", "threshold_shift_of_all_cells_V": {"mean": -1.005, "standard_error": 0.079, "cells": 126, "mean_from_the_stack_with_no_layer": -0.74}, "r2SCAN": {"vacuum_step_hafnia_less_silica_eV": -2.509, "slab_gap_eV": 2.854, "highest_filled_state_shares": {"O": 0.93, "Si": 0.01, "Hf": 0.0, "Gd": 0.0, "Ba": 0.06}, "lowest_empty_state_shares": {"O": 0.14, "Si": 0.0, "Hf": 0.86, "Gd": 0.0, "Ba": 0.0}, "threshold_shift_V": 0.807, "largest_force_left_eV_per_angstrom": 0.169, "dopants": {"Ba": {"effective_coordination_number": 5.7, "oxygen_bond_angstrom": 2.706, "share_of_its_oxygens_on_Si": 0.65, "share_of_its_oxygens_on_Hf": 0.42}, "Gd": {"effective_coordination_number": 5.18, "oxygen_bond_angstrom": 2.272, "share_of_its_oxygens_on_Si": 0.2, "share_of_its_oxygens_on_Hf": 0.8}}, "Si_O_Si_bridges": 42, "oxygens_on_one_Si": 12, "O_O_bonds": 0}, "structure_from_the_learned_potentials": {"cell_angstrom": [10.5, 10.5, 30.0], "elements": "O O O O O Si Si Si Si O Si Si O O O O O O O O Si Si O O Si Si O O O O Si O O Si Si O O Si O O Si Si Si Si O Si O O O O O O Si Si O O O Si O O O O O Si O O O O O Si O O Hf O Hf Hf Hf Hf O O O O O O O O O O O Hf O O O O O O O O O O O O O O Hf Hf Hf O O O O O Hf Hf Hf O O O O O Hf Hf Hf Hf Hf Hf O Hf O Hf Hf O O O O O Hf Hf O O Hf O O O Gd Ba Ba O O O Ba O O O O Gd O Ba Ba O Ba", "tags": "01101001111001001110010101100011110000111111101110000111000000000011100122111121112121122122212112121221121221212121121212212222112211112122211211111111111111111", "positions_angstrom": [[1.5, 6.109, 8.826], [0.748, 4.013, 14.556], [2.226, 0.775, 12.88], [9.453, 1.032, 5.499], [8.702, 7.227, 12.32], [4.208, 8.184, 6.504], [9.647, 2.476, 6.294], [4.969, 4.592, 15.818], [10.318, 7.12, 12.054], [3.705, 9.213, 10.648], [8.133, 4.557, 9.688], [3.072, 6.487, 8.692], [7.533, 4.379, 8.195], [0.394, 5.612, 12.426], [8.498, 3.562, 5.88], [2.8, 2.696, 7.818], [2.41, 1.607, 10.227], [3.386, 7.686, 12.782], [5.588, 7.471, 11.424], [9.347, 2.106, 7.857], [7.524, 4.675, 6.609], [0.265, 4.057, 13.012], [7.769, 8.031, 7.938], [5.015, 4.85, 11.748], [6.704, 9.218, 7.967], [10.496, 6.517, 9.105], [6.746, 5.97, 13.193], [3.265, 4.152, 5.734], [8.193, 6.123, 6.224], [9.105, 8.671, 5.698], [2.399, 1.986, 11.839], [3.854, 2.646, 12.311], [9.228, 0.484, 9.954], [8.127, 2.681, 12.171], [9.963, 10.041, 6.01], [0.976, 9.902, 5.491], [5.645, 8.907, 6.782], [2.952, 1.328, 8.682], [5.596, 0.278, 11.432], [8.729, 6.443, 14.89], [6.174, 5.978, 11.668], [3.944, 7.728, 11.3], [7.84, 7.058, 13.715], [5.097, 3.574, 12.737], [9.602, 5.209, 9.447], [2.338, 2.895, 6.261], [8.556, 1.224, 12.62], [3.482, 6.619, 10.236], [7.211, 5.64, 10.484], [3.351, 7.867, 7.857], [0.69, 3.065, 6.129], [9.98, 10.101, 7.632], [4.397, 5.188, 6.372], [4.899, 10.215, 10.124], [5.942, 9.178, 9.384], [6.578, 2.928, 12.698], [5.934, 4.643, 6.169], [2.359, 10.478, 6.106], [3.961, 5.355, 7.94], [3.424, 9.337, 5.684], [2.252, 0.192, 7.738], [2.692, 1.472, 5.511], [4.458, 0.77, 8.946], [8.807, 7.499, 6.831], [10.143, 7.243, 7.694], [4.354, 6.725, 5.757], [10.434, 7.444, 10.453], [1.18, 3.086, 12.071], [8.178, 3.224, 10.612], [9.003, 0.622, 8.414], [7.481, 0.161, 7.984], [0.466, 8.199, 13.02], [3.984, 5.005, 24.08], [5.134, 3.254, 24.505], [8.072, 8.517, 20.245], [5.669, 3.511, 18.836], [0.453, 6.705, 18.638], [10.405, 0.232, 17.91], [10.384, 3.264, 24.509], [1.474, 10.328, 20.954], [3.941, 8.331, 18.739], [1.676, 4.677, 18.654], [2.692, 3.262, 24.456], [9.213, 2.949, 20.437], [5.454, 5.005, 22.691], [6.704, 3.358, 20.83], [9.647, 6.614, 17.248], [5.453, 8.507, 22.689], [10.38, 10.263, 24.504], [2.735, 9.377, 17.102], [7.938, 10.261, 24.455], [7.98, 8.511, 22.497], [5.455, 1.508, 22.686], [9.111, 0.125, 19.524], [2.689, 10.258, 24.452], [9.82, 7.836, 19.852], [7.195, 6.732, 20.789], [2.733, 1.514, 22.497], [1.542, 1.602, 18.84], [2.731, 8.512, 22.492], [6.825, 10.195, 20.836], [5.131, 10.257, 24.502], [5.129, 6.755, 24.504], [3.951, 10.354, 20.335], [4.06, 6.692, 17.365], [1.319, 10.263, 22.979], [2.743, 1.446, 20.426], [7.982, 5.009, 22.5], [10.38, 6.76, 24.505], [2.062, 7.087, 17.346], [7.937, 6.764, 24.455], [4.905, 4.005, 14.314], [6.573, 3.258, 22.979], [7.854, 1.459, 20.357], [1.322, 3.264, 22.981], [3.906, 8.214, 15.951], [10.004, 2.3, 17.571], [7.984, 1.513, 22.498], [7.28, 8.459, 14.301], [7.941, 3.261, 24.456], [2.887, 4.856, 20.237], [3.982, 8.506, 24.078], [9.232, 8.51, 24.083], [8.106, 4.921, 20.364], [6.568, 6.757, 22.98], [9.235, 5.01, 24.084], [2.688, 6.762, 24.448], [3.987, 1.507, 24.08], [1.984, 6.766, 20.542], [0.248, 3.254, 19.212], [6.57, 10.259, 22.979], [0.203, 8.512, 22.693], [1.559, 3.272, 20.882], [4.425, 5.389, 19.017], [7.093, 8.568, 18.472], [3.442, 5.074, 16.17], [9.236, 1.512, 24.084], [2.582, 8.777, 20.3], [0.205, 1.516, 22.693], [2.733, 5.007, 22.495], [1.318, 6.761, 22.976], [1.343, 9.214, 18.658], [3.984, 3.026, 19.974], [0.203, 5.011, 22.691], [8.139, 7.998, 16.492], [10.47, 0.044, 13.882], [2.408, 2.544, 16.314], [1.376, 0.083, 16.279], [9.291, 9.787, 16.631], [5.289, 3.349, 16.834], [1.894, 6.573, 14.544], [4.031, 0.315, 17.338], [6.498, 1.63, 18.854], [7.296, 4.6, 18.586], [5.795, 5.913, 16.286], [5.501, 10.101, 18.798], [9.918, 5.152, 19.548], [4.515, 9.894, 13.588], [8.682, 4.262, 16.024], [9.155, 3.709, 12.999], [7.901, 9.587, 11.287]]}, "structure_after_r2SCAN": {"cell_angstrom": [10.5, 10.5, 30.0], "elements": "O O O O O Si Si Si Si O Si Si O O O O O O O O Si Si O O Si Si O O O O Si O O Si Si O O Si O O Si Si Si Si O Si O O O O O O Si Si O O O Si O O O O O Si O O O O O Si O O Hf O Hf Hf Hf Hf O O O O O O O O O O O Hf O O O O O O O O O O O O O O Hf Hf Hf O O O O O Hf Hf Hf O O O O O Hf Hf Hf Hf Hf Hf O Hf O Hf Hf O O O O O Hf Hf O O Hf O O O Gd Ba Ba O O O Ba O O O O Gd O Ba Ba O Ba", "tags": "01101001111001001110010101100011110000111111101110000111000000000011100122111121112121122122212112121221121221212121121212212222112211112122211211111111111111111", "positions_angstrom": [[1.5, 6.109, 8.826], [0.791, 4.129, 14.44], [2.299, 0.962, 12.912], [9.453, 1.032, 5.499], [8.765, 7.15, 12.248], [4.208, 8.184, 6.504], [9.647, 2.476, 6.294], [5.094, 4.903, 15.575], [10.373, 7.209, 11.98], [3.75, 9.306, 10.739], [8.129, 4.633, 9.664], [3.072, 6.487, 8.692], [7.533, 4.379, 8.195], [0.508, 5.728, 12.334], [8.498, 3.562, 5.88], [2.8, 2.696, 7.818], [2.394, 1.612, 10.21], [3.317, 7.728, 12.795], [5.57, 7.558, 11.476], [9.347, 2.106, 7.857], [7.524, 4.675, 6.609], [0.335, 4.186, 12.89], [7.769, 8.031, 7.938], [5.056, 4.936, 11.632], [6.704, 9.218, 7.967], [10.512, 6.553, 9.098], [6.795, 6.014, 13.148], [3.265, 4.152, 5.734], [8.193, 6.123, 6.224], [9.105, 8.671, 5.698], [2.449, 2.087, 11.772], [3.93, 2.713, 12.161], [9.254, 0.506, 9.957], [8.147, 2.768, 12.105], [9.963, 10.041, 6.01], [0.976, 9.902, 5.491], [5.645, 8.907, 6.782], [2.952, 1.328, 8.682], [5.713, 0.374, 11.357], [8.802, 6.424, 14.873], [6.2, 6.075, 11.624], [3.914, 7.778, 11.331], [7.948, 7.046, 13.669], [5.13, 3.67, 12.615], [9.606, 5.267, 9.475], [2.338, 2.895, 6.261], [8.534, 1.317, 12.599], [3.488, 6.696, 10.228], [7.215, 5.753, 10.42], [3.351, 7.867, 7.857], [0.69, 3.065, 6.129], [9.98, 10.101, 7.632], [4.397, 5.188, 6.372], [4.949, 10.249, 10.114], [5.938, 9.161, 9.381], [6.633, 3.082, 12.705], [5.934, 4.643, 6.169], [2.359, 10.478, 6.106], [3.961, 5.355, 7.94], [3.424, 9.337, 5.684], [2.252, 0.192, 7.738], [2.692, 1.472, 5.511], [4.458, 0.77, 8.946], [8.807, 7.499, 6.831], [10.143, 7.243, 7.694], [4.354, 6.725, 5.757], [10.483, 7.549, 10.392], [1.248, 3.199, 11.974], [8.142, 3.283, 10.558], [9.003, 0.622, 8.414], [7.481, 0.161, 7.984], [0.413, 8.332, 12.967], [4.338, 5.53, 23.696], [5.488, 3.779, 24.12], [8.356, 9.022, 19.92], [5.961, 4.009, 18.574], [0.825, 7.232, 18.334], [10.667, 0.687, 17.561], [10.738, 3.789, 24.124], [1.823, 10.849, 20.59], [4.293, 8.81, 18.44], [1.972, 5.235, 18.38], [3.046, 3.787, 24.071], [9.545, 3.505, 20.043], [5.808, 5.531, 22.306], [7.049, 3.888, 20.464], [10.414, 7.568, 16.7], [5.807, 9.032, 22.304], [10.734, 10.788, 24.119], [3.004, 9.706, 16.817], [8.292, 10.786, 24.07], [8.334, 9.036, 22.112], [5.809, 2.034, 22.302], [9.44, 0.554, 19.23], [3.043, 10.784, 24.067], [10.034, 8.193, 19.549], [7.47, 7.234, 20.456], [3.087, 2.039, 22.112], [1.837, 2.1, 18.431], [3.085, 9.038, 22.107], [7.15, 10.739, 20.478], [5.485, 10.783, 24.117], [5.483, 7.281, 24.119], [4.26, 10.928, 19.888], [4.443, 7.109, 17.058], [1.673, 10.789, 22.594], [3.012, 1.963, 20.035], [8.336, 5.535, 22.115], [10.734, 7.285, 24.12], [2.494, 7.553, 17.144], [8.291, 7.289, 24.07], [4.811, 4.12, 14.168], [6.927, 3.783, 22.595], [8.228, 1.96, 19.981], [1.676, 3.789, 22.596], [4.258, 8.607, 15.694], [10.212, 2.698, 17.273], [8.338, 2.038, 22.114], [7.516, 8.535, 14.151], [8.295, 3.786, 24.071], [3.205, 5.354, 19.908], [4.336, 9.032, 23.693], [9.586, 9.036, 23.698], [8.428, 5.456, 19.946], [6.922, 7.282, 22.595], [9.589, 5.535, 23.699], [3.042, 7.288, 24.063], [4.341, 2.032, 23.695], [2.297, 7.285, 20.224], [0.56, 3.78, 18.789], [6.924, 10.784, 22.594], [0.557, 9.038, 22.308], [1.839, 3.775, 20.5], [4.762, 5.872, 18.759], [7.382, 9.007, 18.167], [3.625, 5.431, 16.043], [9.59, 2.038, 23.699], [2.95, 9.288, 19.954], [0.559, 2.041, 22.308], [3.087, 5.533, 22.11], [1.672, 7.287, 22.591], [1.625, 9.601, 18.402], [4.282, 3.523, 19.667], [0.557, 5.537, 22.306], [8.475, 8.39, 16.251], [10.518, 0.199, 13.729], [2.707, 2.733, 15.711], [1.581, 0.354, 16.01], [9.392, 10.414, 16.324], [5.578, 3.718, 16.602], [1.701, 6.771, 14.65], [4.276, 0.704, 16.865], [6.895, 2.164, 18.488], [7.509, 5.18, 18.238], [5.974, 6.226, 15.908], [5.824, 10.634, 18.342], [10.092, 5.625, 18.832], [4.541, 10.016, 13.446], [8.588, 4.089, 15.664], [9.228, 3.806, 12.869], [7.944, 9.588, 11.285]]}, "run_times": ["melt and quench of 2 cells with the learned potential PET-MAD, 64 runs (161 atoms): 1,948 to 7,378 s each on 4 vCPUs (AMD EPYC, Intel Xeon).", "r²SCAN relaxation in VASP, 126 runs (161 atoms): 1,208 to 7,001 s each on 16 vCPUs (AMD EPYC, Intel Xeon).", "HSE06 single point in VASP, 4 runs (161 atoms): 1,937 to 2,268 s each on 16 vCPUs (AMD EPYC)."]}